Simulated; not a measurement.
{"fragment": "ScCl", "formula": "ScCl", "covered_by": "Al*, 16 in the cell, or 13.8 a nm²", "face": "Al₃Sc(111)", "about": "Part of a network of reactions for the thermal atomic layer deposition of Al3Sc on itself. The slab was cut from the crystal at rev-vdW-DF2's lattice (a = 4.094 Å), and is 7.3 Å thick, with its lowest 50% of atoms held and Al and Sc outermost. In rev-vdW-DF2 it had the lowest surface energy of 9 endings of 5 low-index faces that aren't polar, each in its smallest cell, at chemical potentials midway between those of the film's equilibria with its two neighbouring solids. In rev-vdW-DF2's tests of this slab with Cl, CO and an adatom, a finer k-mesh than the energies' moved an energy of adsorption by up to 0.03 eV (2.3%), a wider cell (where the site was the same) by 0.04 eV (2.8%), and more held layers by 0.11 eV (7.6%), where the percentages are of those energies' mean size.", "method": "Plane-wave PAW DFT in our DFT code. rev-vdW-DF2 made the structures and vibrations, from starts that learned potentials proposed, and r²SCAN+rVV10, optB88-vdW and RPBE are single points on those structures. optB88-vdW is close kin to rev-vdW-DF2, so their agreement shows little. RPBE has no dispersion, so it binds large fragments too weakly, to the slab and to each other. A star marks what is adsorbed. Energies are electronic, with no zero-point energy unless they say so. PET-MAD ran with D3 dispersion. The slab is Al48Sc16, with its lowest 32 atoms held, in a cell of 1.16 nm² by 27.5 Å, with a dipole correction. Its k-mesh is 2×2 shifted for structures and 3×3 shifted for energies, which are extrapolated from a Gaussian smearing of 0.2 eV. Each energy had a search for lower electronic states. rev-vdW-DF2's also tested for a magnet, and the other methods have spin only where it found one. In a bond or a structure the slab's atoms are marked (s) and the layer's (l), and z is from the slab's highest atom under the layer alone. Atoms count as bonded within 1.22 times the sum of their covalent radii plus 0.1 Å, and hollows of different stacking aren't told apart. Wavenumbers are with the slab held still, so by the reduced mass the stretch of a bond to one of its atoms is too low, by up to about half where that atom is much the lighter. The layer is held still too, so the stretch of a heavy atom's bond to one of its light atoms can be several times too low. The layer serves as the surface. Its atoms stay near their places in the lowest arrangement found in which all touch the slab, and none of the slab's moves by over about 1.8 Å. Each energy is taken against that layer alone. Whatever the equation names is added to the whole layer. Whether such a layer would form, or last at a process's temperature, isn't tested here.", "the_layer_alone_in_rev-vdW-DF2": {"copies_by_their_bonds": {"Al to 2 Al and 1 Sc": 12, "Al to 3 Al": 4}, "contacts_of_bonding_length_between_copies": {"Al–Al": 48}}, "known_errors": ["Against 9 binding energies of H, O and small molecules on Ru, Rh and Ir, derived from measurements, the mean absolute error was 0.33 eV (29% of the mean size) in rev-vdW-DF2, 0.49 (43%) in r²SCAN+rVV10, 0.33 (29%) in optB88-vdW and 0.29 (25%) in RPBE. In rev-vdW-DF2, all of them were too strong. RPBE's error is mostly that of NH₃ and two alkanes, which it binds too weakly or not at all. In rev-vdW-DF2, 7 differences between them of over 0.2 eV (0.61 on average) were 25% off, and 100% had the right sign. So rev-vdW-DF2 missed our pass mark (0.2 eV and 25%, with differences under 50% off and 85% right in sign). Trends between faces are barely tested. No measured case had a halogen, a precursor or a large ligand, or was on Mo or a compound.", "In all 26 whole reactions that were checked against tabulated enthalpies (of metal halides, carbonyls and RuO₄), all four methods put the way from the gaseous precursor to the film too far uphill, by a mean 1.6 to 1.9 eV a molecule (47% to 57% of the mean size). Their spread doesn't show this error, and how it's shared among the steps is unknown.", "That check is of clean faces. Among spectators only two values were checked, water's binding among O on Ru and CO's barrier to burning among O on Rh (with 0.44 of a layer, against the measured 0.5), and the mean absolute error was 0.18 eV (20% of the mean size) in rev-vdW-DF2, 0.33 (37%) in r²SCAN+rVV10, 0.18 (21%) in optB88-vdW and 0.27 (30%) in RPBE. These are too few for a pass.", "A lower arrangement may exist. A fragment that is no step's reactant has seldom had such a start.", "Of 161 random states and tops on covered faces, a search twice as long from another seed found one lower by over 0.1 eV for 29 (18%), by 1.12 eV at most, and only a higher one for 25. It found one for 1 of the 2 that had none.", "In 14 random cases with no spin in the narrower cells, VASP's r²SCAN+rVV10 gave the saddles' heights over their two ends within 0.008 eV of this program's on average (1.0% of their mean size), and 0.04 eV at worst."], "search": "The learned potential PET-MAD relaxed 40 starts, and then 16 changes to the lowest. Another learned potential relaxed the lowest again, with more starts. DFT relaxed 5 of the proposed structures.", "reaction": "Sc(solid) + HCl(g) → ScCl* + 0.5 H2(g)", "its_energy_eV": {"covered": {"rev-vdW-DF2": -1.88, "r²SCAN+rVV10": -1.98, "optB88-vdW": -1.98, "RPBE": -1.81, "range": "0.17 eV, 9% of their mean size (0.10 eV without RPBE)", "signs": "agree"}, "clean": {"rev-vdW-DF2": -2.3, "r²SCAN+rVV10": -2.48, "optB88-vdW": -2.38, "RPBE": -1.98}}, "rise_from_the_clean_face_eV": {"rev-vdW-DF2": 0.42, "r²SCAN+rVV10": 0.5, "optB88-vdW": 0.4, "RPBE": 0.17, "range": "0.33 eV, 89% of their mean size (0.10 eV without RPBE)", "signs": "agree"}, "in_rev-vdW-DF2": {"bonded": "Sc to 3 Al", "bonded_on_the_clean_face": "Sc to 3 Al and 1 Sc; Cl to 1 Sc", "bonds_to_the_slab_Å": {"Sc1–Al(l)": [2.81, 2.81, 2.82]}, "own_bonds_Å": {"Sc1–Cl2": 2.31}, "bader_charge_e": 0.75, "bader_charges_e": {"Sc1": 1.43, "Cl2": -0.69}, "work_function_eV": {"the_layer_alone": 4.29, "with_it": 4.83}, "wavenumbers_cm-1": "17 17 109 110 150 420", "structure_Å": "Sc1 0.00 0.00 4.52; Cl2 -0.14 0.07 6.82; Al(l) 1.56 -0.90 2.35; Al(l) -0.01 1.78 2.34; Al(l) -1.54 -0.88 2.34"}, "run_times": ["a search for a fragment's layers with the learned potential PET-MAD (84 atoms): 1,716 s on 16 vCPUs (AMD EPYC).", "anneals by molecular dynamics, and relaxations with a learned potential, and not DFT (80 atoms): 52 s on one shared H100.", "relaxations with a learned potential, and not DFT, 2 runs (80 to 82 atoms): 1 to 4 s each on one shared H100.", "rev-vdW-DF2 relaxation of a slab in our DFT code, 8 runs (80 to 82 atoms): 39 to 279 s each on 16 vCPUs (AMD EPYC, Intel Xeon).", "rev-vdW-DF2 single point on a slab in our DFT code, with a search for lower electronic states, 4 runs (80 to 82 atoms): 17 to 580 s each on 16 vCPUs (AMD EPYC, Intel Xeon).", "a search for a fragment's poses with the learned potential PET-MAD (82 atoms): 304 s on 16 vCPUs (Intel Xeon).", "r²SCAN+rVV10 single point on a slab in our DFT code, with a search for lower electronic states, 2 runs (80 to 82 atoms): 192 to 196 s each on 16 vCPUs (Intel Xeon).", "optB88-vdW single point on a slab in our DFT code, with a search for lower electronic states, 2 runs (80 to 82 atoms): 52 to 103 s each on 16 vCPUs (Intel Xeon).", "RPBE single point on a slab in our DFT code, with a search for lower electronic states, 2 runs (80 to 82 atoms): 25 to 34 s each on 16 vCPUs (AMD EPYC, Intel Xeon).", "rev-vdW-DF2 force constants of an adsorbate by finite differences in our DFT code (82 atoms): 102 s on 16 vCPUs (AMD EPYC)."]}